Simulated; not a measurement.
{"formula": "FeGe(OH)6", "space_group": "P-1", "property": "relaxed structure and ground state", "method": {"name": "optB86b-vdW", "program": "VASP 6.6.1", "in_general": "The crystal is relaxed with density functional theory in VASP, a plane-wave PAW code, using optB86b-vdW, a nonlocal van der Waals functional, with spin. DFT starts from a learned potential's guess (PET-MAD or PET-OMat) where that lies near the starting structure, and from the starting structure too where the guess goes far. A few collinear magnetic orders are tried wherever a moment survives, and the relaxation keeps the starting symmetry unless such an order lowers it. All this is at 0 K, for perfectly ordered crystals, without zero-point energy, spin–orbit coupling or a Hubbard U. VASP gives the energies, forces and stresses, and our own optimiser moves the atoms and the cell, with the stress corrected for the finite cutoff.", "caveats": ["This functional's exchange is a GGA's, which makes a magnetic insulator's gap far too narrow, or closes it. In our test rev-vdW-DF2 gave NiCl₂ 1.0 eV, where HSE06 gave 4.2.", "The real crystal is in P4₂/n, with its H disordered. This is an ordered model of it."]}, "notes": ["This functional's exchange is a GGA's, which makes a magnetic insulator's gap far too narrow, or closes it. In our test rev-vdW-DF2 gave NiCl₂ 1.0 eV, where HSE06 gave 4.2."], "caution": "Some of these results are doubtful; see the notes after them.", "structure": {"cell": {"a": 7.432, "b": 7.523, "c": 7.543, "alpha": 90.1, "beta": 90.28, "gamma": 90.27}, "sites": [["Fe", "1a", 0, 0, 0], ["Fe", "1e", 0.5, 0.5, 0], ["Fe", "1f", 0.5, 0, 0.5], ["Fe", "1g", 0, 0.5, 0.5], ["Ge", "1b", 0, 0, 0.5], ["Ge", "1c", 0, 0.5, 0], ["Ge", "1d", 0.5, 0, 0], ["Ge", "1h", 0.5, 0.5, 0.5], ["O", "2i", 0.0593, 0.4255, 0.7658], ["O", "2i", 0.0747, 0.0759, 0.7317], ["O", "2i", 0.0861, 0.736, 0.9379], ["O", "2i", 0.0883, 0.7649, 0.554], ["O", "2i", 0.2344, 0.0671, 0.4171], ["O", "2i", 0.2375, 0.4332, 0.0773], ["O", "2i", 0.263, 0.082, 0.0616], ["O", "2i", 0.2649, 0.4209, 0.4281], ["O", "2i", 0.4115, 0.5551, 0.7344], ["O", "2i", 0.416, 0.9411, 0.7634], ["O", "2i", 0.4279, 0.7671, 0.0739], ["O", "2i", 0.4368, 0.7353, 0.4287], ["H", "2i", 0.0669, 0.2914, 0.758], ["H", "2i", 0.0964, 0.7395, 0.8064], ["H", "2i", 0.2021, 0.0345, 0.7418], ["H", "2i", 0.2143, 0.7609, 0.5088], ["H", "2i", 0.2395, 0.0599, 0.2843], ["H", "2i", 0.2412, 0.4378, 0.211], ["H", "2i", 0.2593, 0.2164, 0.0582], ["H", "2i", 0.2604, 0.2878, 0.4359], ["H", "2i", 0.2859, 0.5085, 0.737], ["H", "2i", 0.2984, 0.757, 0.0356], ["H", "2i", 0.4031, 0.8094, 0.7597], ["H", "2i", 0.4324, 0.7393, 0.2961]], "relaxed_in": "optB86b-vdW", "starting_structure": "one from the Crystallography Open Database (Ross et al., American Mineralogist, 1988), to which we added H by geometry", "before_relaxation": {"space_group": "P1", "cell": {"a": 7.488, "b": 7.594, "c": 7.594, "alpha": 90, "beta": 90, "gamma": 90}, "sites": [["Fe", "1a", 0, 0, 0], ["Fe", "1a", 0, 0.5, 0.5], ["Fe", "1a", 0.5, 0, 0.5], ["Fe", "1a", 0.5, 0.5, 0], ["Ge", "1a", 0, 0, 0.5], ["Ge", "1a", 0, 0.5, 0], ["Ge", "1a", 0.5, 0, 0], ["Ge", "1a", 0.5, 0.5, 0.5], ["O", "1a", 0.065, 0.073, 0.268], ["O", "1a", 0.065, 0.427, 0.232], ["O", "1a", 0.083, 0.733, 0.057], ["O", "1a", 0.083, 0.767, 0.443], ["O", "1a", 0.233, 0.063, 0.579], ["O", "1a", 0.233, 0.437, 0.921], ["O", "1a", 0.267, 0.079, 0.937], ["O", "1a", 0.267, 0.421, 0.563], ["O", "1a", 0.417, 0.557, 0.267], ["O", "1a", 0.417, 0.943, 0.233], ["O", "1a", 0.435, 0.732, 0.573], ["O", "1a", 0.435, 0.768, 0.927], ["O", "1a", 0.565, 0.232, 0.073], ["O", "1a", 0.565, 0.268, 0.427], ["O", "1a", 0.583, 0.057, 0.767], ["O", "1a", 0.583, 0.443, 0.733], ["O", "1a", 0.733, 0.579, 0.437], ["O", "1a", 0.733, 0.921, 0.063], ["O", "1a", 0.767, 0.563, 0.079], ["O", "1a", 0.767, 0.937, 0.421], ["O", "1a", 0.917, 0.233, 0.557], ["O", "1a", 0.917, 0.267, 0.943], ["O", "1a", 0.935, 0.573, 0.768], ["O", "1a", 0.935, 0.927, 0.732], ["H", "1a", 0.0227, 0.1965, 0.2717], ["H", "1a", 0.098, 0.7688, 0.3135], ["H", "1a", 0.1963, 0.4359, 0.2196], ["H", "1a", 0.2124, 0.7271, 0.0308], ["H", "1a", 0.216, 0.0491, 0.7075], ["H", "1a", 0.2178, 0.462, 0.7939], ["H", "1a", 0.2824, 0.2997, 0.5176], ["H", "1a", 0.2879, 0.2068, 0.9522], ["H", "1a", 0.2896, 0.9767, 0.2244], ["H", "1a", 0.303, 0.7289, 0.5668], ["H", "1a", 0.4159, 0.6869, 0.2785], ["H", "1a", 0.4747, 0.7769, 0.803], ["H", "1a", 0.5237, 0.2194, 0.1962], ["H", "1a", 0.5886, 0.3134, 0.7201], ["H", "1a", 0.6963, 0.2832, 0.4233], ["H", "1a", 0.7091, 0.021, 0.7825], ["H", "1a", 0.7216, 0.7069, 0.4594], ["H", "1a", 0.726, 0.7974, 0.0222], ["H", "1a", 0.7762, 0.9521, 0.2918], ["H", "1a", 0.7836, 0.5463, 0.2072], ["H", "1a", 0.7914, 0.2798, 0.9815], ["H", "1a", 0.8034, 0.5682, 0.7798], ["H", "1a", 0.9015, 0.2142, 0.6851], ["H", "1a", 0.9726, 0.8023, 0.7243]]}}, "values": {"volume_Å3_per_atom": 7.53, "density_g_per_cm3": 3.63, "band_gap_eV": 0.16, "least_direct_gap_eV": 0.16, "magnetic_order": "ferromagnetic", "net_spin_moment_μB_per_formula_unit": 4.0, "largest_atomic_spin_moment_μB": 3.41}, "notes_on_the_results": {"notes": ["Relaxed FeGe(OH)₆: space group P-1, 56 atoms in the primitive cell, 7.53 Å³ per atom, 3.63 g/cm³", "The crystal began in space group P1 with 56 atoms in the primitive cell, and ended within 0.03 Å of this higher symmetry.", "Neighbours: Fe1, Fe2, Fe3 and Fe4 have 6 O at 2.10 to 2.18 Å [FeO₆ octahedron, angles 84 to 96°]. Ge1, Ge2, Ge3 and Ge4 have 6 O at 1.91 to 1.94 Å [GeO₆ octahedron]. O1, O2, O3, O4, O5, O6, O7, O8, O9, O10, O11 and O12 have 1 H at 1.00 to 1.01 Å, 1 Ge at 1.91 to 1.94 Å and 1 Fe at 2.10 to 2.18 Å (Ge–O–Fe 133 to 138°). H1, H3, H5, H6, H7, H8, H10 and H12 have 1 O at 1.00 to 1.01 Å, and face 1 O at 1.63 to 1.75 Å (O–H···O 171 to 176°). H2, H4, H9 and H11 have 1 O at 1.00 Å, and face 1 O at 1.77 to 1.92 Å (O–H···O 172 to 175°). The shortest Fe–Ge distance is 3.72 Å.", "This relaxation began from a learned potential's guess, far from the starting structure, from which the calculation couldn't be completed.", "Elemental Fe couldn't be calculated in optB86b-vdW, so there is no formation energy.", "Magnetism: undecided, since a doubled cell would be over our limit of 80 atoms, and so no order that alternates from cell to cell was tried. The results here are for the lowest order that was found without doubling the cell, which is ferromagnetic, with a net moment of 4.00 μB per formula unit (μ₀M = 0.442 T). The moments within atomic spheres, whose radii are about 0.4 of each atom's shortest bond and so grow with it, are Fe4 3.41, Fe1 3.35, Fe2 3.38, Fe3 3.40 μB.", "This is the lowest state found from nine collinear starts. On the structure relaxed from parallel spins, rougher runs with fewer k-points give the states these energies in meV per Fe, by the share of pairs that are opposed: parallel, 0; none of Fe3–Fe4 at 5.28 Å, all of Fe1–Fe2 at 5.28 Å and none of Fe2–Fe4 at 5.29 Å, +2.7; none of Fe3–Fe4 at 5.28 Å, all of Fe1–Fe2 at 5.28 Å and all of Fe2–Fe4 at 5.29 Å, +2.8; all of Fe3–Fe4 at 5.28 Å, none of Fe1–Fe2 at 5.28 Å and all of Fe2–Fe4 at 5.29 Å, +4.1. With each relaxed and with the full k-points, the best other state lies 2.4 meV per Fe higher. The list leaves out further states, from +4.2 up.", "Band gap (optB86b-vdW): 0.16 eV, direct, at Γ. Both edges belong to the minority spin."]}, "run_times": {"this_calculation": ["The learned potential PET-OMat, first guess at the structure, which DFT may not use (56 atoms): 25 s on 4 vCPUs (AMD EPYC).", "VASP, optB86b-vdW single point, 12 runs (56 atoms): from 3.7 min (3×3×3 k-mesh, light settings) to 3.8 h (4×4×4 k-mesh, spin-polarised) on 32 vCPUs, summing to 12 h.", "The learned potential PET-OMat, finite-difference Hessian to precondition DFT's relaxation, 6 runs (56 atoms): 32 to 63 s each on 4 vCPUs, summing to 4.7 min.", "VASP, optB86b-vdW relaxation, 5 runs (56 atoms): from 41 min (24 k-points, 9 steps) to 8.4 h (48 k-points, spin-polarised, 8 steps) on 32 vCPUs, summing to 19 h.", "VASP, optB86b-vdW relaxation, unfinished (56 atoms, 16 k-points, spin-polarised): 10 h on 32 vCPUs (AMD EPYC).", "VASP, optB86b-vdW single point with band energies, 2 runs (56 atoms, 48 k-points, spin-polarised): 2.9 h (bands at 211 k-points) and 4.2 h (bands at 196 k-points) on 32 vCPUs (AMD EPYC).", "Together these used 1550 vCPU-hours."]}}